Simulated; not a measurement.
{"formula": "La2PdCuGe4", "space_group": "Amm2", "property": "optical response and colour of a metal", "method": {"name": "r²SCAN", "program": "dft", "known_error": "In our tests on 21 metals, its reflectance near 633 nm missed the measured one by 4 percentage points in the median, but by 19 to 28 in copper, TiN and AuAl₂, and in an earlier test by 38 in VN."}, "notes": ["The spectrum is that of independent particles, without local fields or spin–orbit coupling. The free electrons' damping isn't calculated, but taken as 0.1 eV. The transitions between bands are smeared by 0.1 eV, and their lifetimes, which would smooth peaks and dips, are left out.", "A reflectance is a flat surface's at normal incidence, and the colour is that of its mirror reflection in daylight. They and ε are means over polarisations. The film is free-standing and has that mean ε, and the sunlight is AM1.5G. The sphere is far smaller than the wavelength, and a value for a range is a mean over photon energy.", "r²SCAN misplaces the f levels of La, so the transitions from or to them are unreliable.", "The lowest plasmon is taken as the first energy at which ε₁ rises through zero with an ε₂ under 2, or under 5 if that zero is sharp. The strongest peak of energy loss can lie far higher. Over 8 eV ε₁ often grazes zero, so the plasmon can be many eV wide, and another zero could have counted. Its energy hasn't been tested against measurement."], "structure": {"cell": {"a": 4.322, "b": 4.403, "c": 17.356}, "sites": [["La", "2a", 0, 0, 0], ["La", "2b", 0.5, 0, 0.2136], ["Pd", "2a", 0, 0, 0.7901], ["Cu", "2b", 0.5, 0, 0.4326], ["Ge", "2a", 0, 0, 0.3606], ["Ge", "2a", 0, 0, 0.6471], ["Ge", "2b", 0.5, 0, 0.5702], ["Ge", "2b", 0.5, 0, 0.8627]], "relaxed_in": "r²SCAN", "starting_structure": "a calculated one from the Open Quantum Materials Database"}, "values": {"unscreened_plasma_energy_of_free_electrons_eV": 3.29, "least_unscreened_plasma_energy_over_polarisations_eV": 2.57, "polarisation_of_plasmon_and_onset": "along b", "lowest_plasmon_eV": 13.92, "interband_onset_eV": null, "reflectance_percent": {"450 nm": 46, "550 nm": 52, "633 nm": 54, "650 nm": 54}, "permittivity_at_633_nm": {"ε1": -1.0, "ε2": 18}, "interband_ε2": {"0.5 eV": 76, "0.75 eV": 49, "1 eV": 42, "1.25 eV": 28, "1.5 eV": 21, "2 eV": 18, "3 eV": 14, "5 eV": 8.1}, "plasmonic_quality_−ε1/ε2_at_633_nm": 0.06, "colour_CIELAB": {"L*": 77, "a*": 0, "b*": 6, "C*": 6}, "sunlight_absorbed_by_an_opaque_piece_percent": 42, "daylight_through_a_10_nm_film_percent": 27, "width_of_hyperbolic_range_eV": 0.0, "absorption_of_a_small_sphere_in_water_um2_per_um3": {"400 to 700 nm": 16, "700 to 1350 nm": 5.4}, "mean_interband_ε2_from_800_to_2500_nm": 40}, "ground_state": {"method": "r²SCAN", "program": "dft", "energy_above_hull_meV_per_atom": 0, "magnetic_order": "none"}, "notes_on_the_results": {"notes": ["The free electrons' plasma energy is 3.29 eV (3.5 along a, 3.7 along b and 2.6 along c). The plasmon is given for light polarised along b, where the crystal conducts best. That polarisation's ε₁ first rises through zero at 2.48 eV, but with an ε₂ of 11 that is too damped to count as a plasmon. The lowest zero that is sharp, or has little loss, is the plasmon at 13.92 eV.", "For light polarised along b, the ε₂ of the transitions between bands is already over 1 at 0.3 eV, the lowest energy that is looked at, so no onset is given. A clear window, in which it stays under 1 just above the plasmon, is looked for only where the plasmon lies under 5 eV.", "At 633 nm, by axis, ε is −7.9 + 19i along a, −1.2 + 16i along b and 6.0 + 20i along c. Depending on the polarisation, it reflects 62% along a, 51% along b and 50% along c, a contrast of 13 points by the unrounded values.", "The absorption of a small sphere of it in water has no strong, clear peak between 0.5 and 5 eV, but rises to 60 μm² per μm³ by 5 eV. The sphere's plasmon needs ε₁ near −3.5 and a small ε₂.", "From 0.85 eV to 2.81 eV, ε₁ is negative for one polarisation and positive for another, and that is the widest of several such stretches. But to count as hyperbolic it has to be larger in size than ε₂ in both, and no such range is 0.05 eV wide. Within that stretch it comes nearest at 1.44 eV, where ε is −14 + 27i along a, −11 + 19i along b and 8.9 + 20i along c."]}, "run_times": {"this_property": ["r²SCAN single point with independent-particle optics (8 atoms, 384 k-points, 192-point k-mesh for the optics, 135 bands, k·p interpolation between the k-points): 2.7 min on 4 vCPUs (Intel Xeon)."]}}